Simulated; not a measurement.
{"property": "core-level binding energies and their shifts (XPS)", "surface": "Mo(110), with half a layer of O in threefold hollows (2×1)", "species": "ZnEt2 (diethylzinc), adsorbed whole. Its Zn is bonded to 3 Mo of the surface; 1 of its C is bonded to 1 Mo of the surface.", "structure_from": "r²SCAN+rVV10 in our DFT code relaxed it, after a search with a learned potential. It's the lowest structure found in which the adsorbate stays whole, but the search also met a lower product of a reaction. In that functional it lies at -1.31 eV from the clean slab and the free adsorbate.", "series": ["Core levels after adsorption of ZnEt2 on metals with adsorbed O, changing the metal, with its usual cover of O", "Core levels after adsorption of ZnEt2 on the metals, nitrides and oxides that meet in selective deposition, changing the surface"], "slab": "The slab was cut from the bulk crystal, with 4 atomic layers. The lowest 2 are held at the bulk's places. Here its cell has 64 Mo, 8 O, Zn, 4 C and 10 H in all, on 1.12 nm², which makes 0.89 of the added species per nm². The pattern of O is borrowed from W(110).", "definition": "A binding energy is the energy that takes one electron out of that atom's core shell, with the other electrons relaxed and the nuclei held, as in the main line of an X-ray photoelectron spectrum (XPS). It counts from the Fermi level. For a shift from a gas, the clean face's work function is added. A shift is this line less the other, so that a positive one is a higher binding energy. Its initial-state part is the change in the depth of the shell's Kohn–Sham level without a hole, and its final-state part is the rest, which is negative where the hole is better screened. Satellites, multiplets and vibrations are left out.", "method": "Plane-wave PAW DFT in VASP 6.6.1, in r²SCAN, RPBE and PBEsol, all on that one structure, with a cutoff of 450 eV, real-space projectors, Gaussian smearing of 0.15 eV, a Γ-centred 3×3 mesh, and the Coulomb kernel cut off across the vacuum. The PAW files are Mo_sv, O, Zn, C and H. Each energy is the difference of two self-consistent total energies, with and without the hole (ΔSCF). The hole is spherical and has no spin, and the rest of the core is frozen. The runs have no spin. The electron goes to the Fermi level. Our own classical correction, for a charge and its mirror image with the calculated dipole, takes out the repulsion of the hole's periodic images. Charges are Bader's, from critic2, and count the hole's own. They're only a rough guide to a shift, since a hole makes its atom's basin swell, and the border between two atoms of one element moves easily. So a species' gain of Bader electrons overstates what the hole draws from the slab, most of all where its atom is bonded to the surface. A bond here is a distance within about 0.4 Å of the sum of two covalent radii.", "scale": "The calculation gives only differences, so each functional is made to match one measured line of each element, which no shift depends on: Zn 2p3/2 at 1021.8 eV from the Fermi level in zinc (as given by the X-Ray Data Booklet); C 1s at 290.84 eV in CH4 gas (as given by Wang and Chong, 2025); Mo 3d5/2 at 227.9 eV from the Fermi level in molybdenum (as given by the X-Ray Data Booklet).", "known_errors": "Our lab check was on faces of metals, clean and with atoms or small molecules. r²SCAN missed 19 measured shifts of the substrate's own top atoms by 0.07 eV on average, or 20% of their mean size (RPBE by 0.06 eV and PBEsol by 0.06 eV), and by 0.1 at most, and had the right sign in 15 of the 15 of 0.2 eV or more. It missed 34 binding energies by 0.20 eV on average, or 0.05% (RPBE by 0.26 eV and PBEsol by 0.27 eV), and by 0.7 at most. In a change of those from one species or surface to another it missed by 0.29 eV, or 23% of the changes' mean size. That met our own marks. It had no case like this one, with such a species on this sort of substrate, so these values' errors may be larger. The scale of Zn is set in a metallic crystal, and carries over to other materials less well. On such scales r²SCAN's binding energies of gases were off from measurements by -0.1 to +0.1 eV for Sn, -1.2 to -0.3 eV for Ti, -1.1 to -0.3 eV for Cr, +0.3 to +0.4 eV for Fe and +0.2 to +0.9 eV for Co (at most 0.3%), and no other element was tested. A distance between such a line and another element's has that error too, and shifts between like compounds should be surer. On the molecules by which we chose the PAW files, r²SCAN's shifts differed on average from those of all-electron PySCF, whose whole core relaxes, by 0.14 eV for Zn (6%; 3 molecules; 0.29 eV in the final-state part alone), 0.05 eV for C (1%; 10 molecules; 0.03 eV in the final-state part alone) and 0.17 eV for Mo (3%; 4 molecules; 0.04 eV in the final-state part alone). In tests on Al, Cu or Ru, a line moved by 0.02 eV on average and 0.07 at most with the holes twice as far apart, at the same coverage (6 holes, in PBEsol); by 0.01 eV on average and 0.02 at most with a finer k-mesh (6 holes, in PBEsol); by 0.04 eV on average and 0.14 at most with a cutoff of 600 eV and exact projectors (6 holes, in r²SCAN). At the top of a tall species the holes' distance moved one by 0.11 eV. No thicker slab of a metal was tested. No shift of a surface species from a free molecule was checked against measurements, and such a one also has the error of the face's vacuum level. The lines are for this coverage, and include the field of the species in the other cells. In three PBEsol tests outside metals, a quarter of the coverage moved a line by 0.14 to 0.37 eV, or 14 to 27% of the species' change to the vacuum level. A line also depends on its structure: bonds 0.02 Å shorter moved one molecule's Hf 4f by 0.22 eV.", "substrate": {"about": "Its own lines are of a hole in a supercell of 64 atoms of the bulk crystal, at the slab's calculated lattice. The scales' crystals have lattices of their own, so even a pure metal's line can differ a little from the one that sets its scale.", "binding_energy_eV": {"Mo 3d5/2": {"r²SCAN": 227.9, "RPBE": 227.9, "PBEsol": 227.9}}, "clean_face's_work_function_eV": {"r²SCAN": 5.09, "RPBE": 4.9, "PBEsol": 5.16}, "work_function_with_the_species_in_r²SCAN_eV": 4.6}, "lines": [{"line": "Zn 2p3/2", "atom": "Zn1", "which_is": "Zn in ZnEt2, bonded to 2 C, and to 3 Mo of the surface", "atoms_like_it_with_itself": 1, "bond_lengths_ang": {"C": [1.97, 2.06], "surface Mo": [2.71, 2.83, 2.91]}, "height_over_the_clean_face's_outermost_heavy_atom_ang": 1.1, "binding_energy_eV": {"r²SCAN": 1021.23, "RPBE": 1021.23, "PBEsol": 1021.22}, "shifts": [{"from": "free ZnEt2's Zn bonded to 2 C", "eV": {"r²SCAN": -2.1, "RPBE": -2.15, "PBEsol": -1.99}, "initial-state_part_in_r²SCAN_eV": 1.17, "final-state_part_in_r²SCAN_eV": -3.27}], "in_r²SCAN": {"bader_charge_without_and_with_the_hole_e": [0.59, 0.95], "species'_gain_of_bader_electrons_with_the_hole": 0.73, "correction_for_the_hole's_images_already_included_eV": -0.01}}, {"line": "C 1s", "atom": "C2", "which_is": "C in ZnEt2, bonded to 2 H, C and Zn, and to Mo of the surface", "atoms_like_it_with_itself": 1, "bond_lengths_ang": {"H": [1.1, 1.12], "C": [1.52], "Zn": [2.06], "surface Mo": [2.56]}, "height_over_the_clean_face's_outermost_heavy_atom_ang": 1.5, "binding_energy_eV": {"r²SCAN": 283.29, "RPBE": 283.37, "PBEsol": 283.47}, "shifts": [{"from": "free ZnEt2's C bonded to 2 H, C and Zn", "eV": {"r²SCAN": -1.07, "RPBE": -1.16, "PBEsol": -0.99}, "initial-state_part_in_r²SCAN_eV": 1.98, "final-state_part_in_r²SCAN_eV": -3.05}], "in_r²SCAN": {"bader_charge_without_and_with_the_hole_e": [-0.4, -1.18], "species'_gain_of_bader_electrons_with_the_hole": 0.62, "correction_for_the_hole's_images_already_included_eV": -0.02}}, {"line": "C 1s", "atom": "C3", "which_is": "C in ZnEt2, bonded to 2 H, C and Zn", "atoms_like_it_with_itself": 1, "bond_lengths_ang": {"H": [1.09, 1.1], "C": [1.52], "Zn": [1.97]}, "height_over_the_clean_face's_outermost_heavy_atom_ang": 2.4, "binding_energy_eV": {"r²SCAN": 282.98, "RPBE": 283.09, "PBEsol": 283.15}, "shifts": [{"from": "free ZnEt2's C bonded to 2 H, C and Zn", "eV": {"r²SCAN": -1.38, "RPBE": -1.44, "PBEsol": -1.31}, "initial-state_part_in_r²SCAN_eV": 0.94, "final-state_part_in_r²SCAN_eV": -2.32}], "in_r²SCAN": {"bader_charge_without_and_with_the_hole_e": [-0.28, -1.14], "species'_gain_of_bader_electrons_with_the_hole": 0.53, "correction_for_the_hole's_images_already_included_eV": -0.09}}, {"line": "C 1s", "atom": "C4", "which_is": "C in ZnEt2, bonded to 3 H and C", "atoms_like_it_with_itself": 2, "bond_lengths_ang": {"H": [1.09, 1.1, 1.1], "C": [1.52]}, "height_over_the_clean_face's_outermost_heavy_atom_ang": 2.2, "binding_energy_eV": {"r²SCAN": 283.83, "RPBE": 283.9, "PBEsol": 283.84}, "shifts": [{"from": "free ZnEt2's C bonded to 3 H and C", "eV": {"r²SCAN": -1.44, "RPBE": -1.53, "PBEsol": -1.41}, "initial-state_part_in_r²SCAN_eV": 0.74, "final-state_part_in_r²SCAN_eV": -2.18}], "in_r²SCAN": {"bader_charge_without_and_with_the_hole_e": [0.06, -1.09], "species'_gain_of_bader_electrons_with_the_hole": 0.43, "range_of_the_like_atoms'_initial-state_shifts_from_this_one_eV": [0.0, 0.25], "correction_for_the_hole's_images_already_included_eV": -0.09}}, {"line": "Mo 3d5/2", "atom": "Mo5", "which_is": "surface Mo bonded to O and 10 Mo, and to C and Zn of the species", "atoms_like_it_with_itself": 1, "bond_lengths_ang": {"O": [2.09], "Mo": "2.61 to 3.33", "species C": [2.56], "species Zn": [2.83]}, "height_over_the_clean_face's_outermost_heavy_atom_ang": -1.0, "binding_energy_eV": {"r²SCAN": 228.19, "RPBE": 228.13, "PBEsol": 228.14}, "shifts": [{"from": "the substrate's own line", "eV": {"r²SCAN": 0.29, "RPBE": 0.24, "PBEsol": 0.24}, "initial-state_part_in_r²SCAN_eV": 0.46, "final-state_part_in_r²SCAN_eV": -0.17}], "in_r²SCAN": {"bader_charge_without_and_with_the_hole_e": [0.53, 0.08], "correction_for_the_hole's_images_already_included_eV": 0.0}}, {"line": "Mo 3d5/2", "atom": "Mo6", "which_is": "surface Mo bonded to O and 10 Mo, and to Zn of the species", "atoms_like_it_with_itself": 1, "bond_lengths_ang": {"O": [2.06], "Mo": "2.61 to 3.24", "species Zn": [2.71]}, "height_over_the_clean_face's_outermost_heavy_atom_ang": -1.2, "binding_energy_eV": {"r²SCAN": 227.94, "RPBE": 227.91, "PBEsol": 227.91}, "shifts": [{"from": "the substrate's own line", "eV": {"r²SCAN": 0.05, "RPBE": 0.01, "PBEsol": 0.01}, "initial-state_part_in_r²SCAN_eV": 0.13, "final-state_part_in_r²SCAN_eV": -0.08}], "in_r²SCAN": {"bader_charge_without_and_with_the_hole_e": [0.31, -0.14], "correction_for_the_hole's_images_already_included_eV": 0.0}}, {"line": "Mo 3d5/2", "atom": "Mo7", "which_is": "surface Mo bonded to 2 O and 10 Mo, and to Zn of the species", "atoms_like_it_with_itself": 1, "bond_lengths_ang": {"O": [2.04, 2.05], "Mo": "2.61 to 3.24", "species Zn": [2.91]}, "height_over_the_clean_face's_outermost_heavy_atom_ang": -1.1, "binding_energy_eV": {"r²SCAN": 228.24, "RPBE": 228.19, "PBEsol": 228.19}, "shifts": [{"from": "the substrate's own line", "eV": {"r²SCAN": 0.35, "RPBE": 0.3, "PBEsol": 0.29}, "initial-state_part_in_r²SCAN_eV": 0.4, "final-state_part_in_r²SCAN_eV": -0.05}], "in_r²SCAN": {"bader_charge_without_and_with_the_hole_e": [0.61, 0.14], "correction_for_the_hole's_images_already_included_eV": 0.0}}], "agreement_of_the_functionals": {"shifts_whose_sign_they_agree_on": 6, "shifts_whose_sign_they_disagree_on": 0, "other_shifts_within_0.1_eV_of_zero_in_one_or_more": 1, "their_mean_span": "0.10 eV, or 11% of the shifts' mean size"}, "clean_face's_top_atoms'_binding_energies_in_r²SCAN_eV": ["Mo bonded to 2 O and 10 Mo, 1.1 Å deep: 228.29", "Mo bonded to O and 10 Mo, 1.2 Å deep: 228.05", "Mo bonded to 14 Mo, 3.4 Å deep: 228.01"], "structure": {"about": "In Å, with z along the outward normal. The atoms with lines are numbered, and the rest of the species and the slab's nearest atoms follow.", "cell_ang": [[10.891, 0.0, 0.0], [-3.63, 10.268, 0.0], [0.0, 0.0, 22.0]], "atoms": ["Zn1 0.00 0.00 0.00", "C2 0.95 -1.78 0.42", "C3 -0.78 1.25 1.31", "C4 -0.52 2.74 1.15", "Mo5 1.45 -1.32 -2.05", "Mo6 0.60 1.27 -2.31", "Mo7 -1.16 -1.46 -2.23", "C 1.88 -1.43 1.57", "H 2.29 -2.35 2.01", "H 2.72 -0.82 1.24", "H 1.35 -0.90 2.36", "H 0.06 -2.33 0.74", "H 1.46 -2.51 -0.25", "H -1.00 3.13 0.23", "H -0.94 3.32 1.98", "H 0.54 2.98 1.07", "H -0.39 0.90 2.26", "H -1.86 1.04 1.30", "O -2.55 -0.52 -1.08", "O -1.65 -3.08 -1.09", "O 2.03 2.09 -1.08", "O 3.04 -0.42 -1.03", "O 3.81 -3.06 -1.08", "Mo -2.00 1.14 -2.20", "Mo 1.61 2.48 -4.44", "Mo 2.40 -3.89 -2.29", "Mo -2.03 -2.67 -4.42", "Mo -0.32 3.81 -2.23", "Mo -0.21 -0.11 -4.46", "Mo -0.21 -4.01 -2.22", "O 1.10 4.66 -1.08", "Mo -3.98 -1.32 -2.28", "Mo 0.69 -2.65 -4.45", "Mo 3.44 1.15 -2.22", "Mo 2.51 -0.09 -4.40", "Mo 4.32 -1.42 -2.21", "O -3.44 2.08 -1.08", "Mo -1.14 2.47 -4.47", "Mo -3.06 -3.89 -2.27", "Mo 2.52 3.71 -2.21", "Mo -2.94 -0.10 -4.42", "Mo -2.92 3.70 -2.20"]}, "run_times": ["the ground state of a slab in VASP, in PBEsol and then RPBE and then r²SCAN (87 atoms): 3,334 s on 16 vCPUs (AMD EPYC).", "a core hole of a slab in VASP, in PBEsol and then RPBE and then r²SCAN, 7 runs (87 atoms): 2,238 to 4,550 s each on 16 vCPUs (AMD EPYC, Intel Xeon)."]}